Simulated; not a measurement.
{"formula": "Li3GdAs2", "space_group": "P-3m1", "property": "electric field gradients and quadrupole couplings", "method": {"name": "r²SCAN", "program": "dft", "known_error": "In our tests on 74 crystals, none a known magnet or with a U, 83 quadrupole couplings lay typically 10% from the measured ones, but small ones can be far off, and in four salts with nearly degenerate d orbitals Fe's Mössbauer splittings were mostly 1.6 to 3 times too large."}, "notes": ["The gradients are for atoms at rest. Vzz is the tensor's principal value of largest size. A coupling is the size of eQVzz/h, for the isotope's tabulated quadrupole moment Q (Stone, IAEA, INDC(NDS)-0833, 2021). A site's number counts its element's sites in the structure's order.", "Spin–orbit coupling is left out, which can move the gradients at and beside Gd. In our tests it moved some heavy elements' by next to nothing, and Bi's in Bi₂Se₃ by over half.", "The gradient at Gd is less sure than the known error says: in our tests on three metals, Gd's was 0.4 to 1.6 times the measured one.", "The gradients are those of the magnetic state, whose order, uneven filling of the orbitals or slight distortion can give a site a gradient or an asymmetry that the structure's symmetry forbids. Where it makes a site's atoms differ, the largest is given. An NQR line leaves out the hyperfine field of that order, which would split it.", "The remaining notes are on the crystal's structure and ground state.", "r²SCAN can choose the wrong magnetic order, or give one to a crystal that really has none."], "caution": "The crystal's structure or ground state is in some doubt; see the notes after the results.", "values": {"sites": {"Li1": {"Vzz_1e21_V_per_m2": -0.031, "asymmetry": 0.0, "isotope": "7Li", "quadrupole_coupling_size_MHz": 0.03, "highest_NQR_line_MHz": 0.015}, "Li2": {"Vzz_1e21_V_per_m2": 0.024, "asymmetry": 0.0, "isotope": "7Li", "quadrupole_coupling_size_MHz": 0.023, "highest_NQR_line_MHz": 0.012}, "Gd": {"Vzz_1e21_V_per_m2": -2.01, "asymmetry": 0.0, "isotope": "155Gd", "quadrupole_coupling_size_MHz": 61.8, "highest_NQR_line_MHz": 30.9}, "As": {"Vzz_1e21_V_per_m2": 0.95, "asymmetry": 0.0, "Vzz_axis": "along c (towards a neighbouring Li)", "isotope": "75As", "quadrupole_coupling_size_MHz": 7.15, "highest_NQR_line_MHz": 3.58}}}, "structure": {"cell": {"a": 4.244, "c": 6.829}, "sites": [["Li", "1a", 0, 0, 0], ["Li", "2d", "1/3", "2/3", 0.1453], ["Gd", "1b", 0, 0, 0.5], ["As", "2d", "1/3", "2/3", 0.7528]], "relaxed_in": "r²SCAN", "starting_structure": "a calculated one, made by putting other elements into a structure from the Materials Project or the Crystallography Open Database and relaxing it with the learned potential PET-OMat"}, "ground_state": {"method": "r²SCAN", "program": "dft", "energy_above_hull_meV_per_atom": 0, "magnetic_order": "antiferromagnetic", "kind_of_order_is_decided_in_this_method": false}, "notes_on_the_results": {"notes": ["By Löwdin's projections, As's p orbital along the axis of Vzz holds 1.50 electrons, and the two across it 1.50 each on average. These counts move charge from anions to cations, so they compare only between sites with like neighbours, and to about 0.03 electron. In our tests an imbalance of under 0.2 electron followed the gradient poorly.", "The remaining notes are on the crystal's structure and ground state.", "The magnetic order is undecided, since the lowest states are too close to rank with confidence.", "The gap depends on the order: in r²SCAN and on the same k-points, another state, with a net moment of 7.0 μB per formula unit, has a gap that is 0.32 eV narrower.", "In r²SCAN, a gap as narrow as this crystal's is often half the real one, or less."]}, "run_times": {"this_property": ["r²SCAN single point with electric field gradients (12 atoms, 225 k-points, spin-polarised): 39 s on 4 vCPUs (Intel Xeon).", "r²SCAN single point (12 atoms, 225 k-points, spin-polarised): 36 s on 4 vCPUs (Intel Xeon).", "Together these used 5.0 vCPU-minutes."]}}